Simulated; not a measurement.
{"formula": "LaAgZn2", "space_group": "F-43m", "property": "relaxed structure and formation energy", "method": {"name": "r²SCAN", "program": "dft", "known_error": "On alloys and other crystals with few anions or none in our tests, it missed measured formation enthalpies by 0.05 eV per atom and volumes by 1.5% on average. Its competing phases and elements may have used any of our builds. Put on one zero, their energies agreed within 0.13 meV per atom in nine of ten, but about one magnetic run in fifty ended in another state."}, "notes": ["A learned potential took the relaxation's first steps, and DFT finished it. No distortion of lower symmetry was looked for, except any that an order of spins or orbitals brings, so the crystal may be unstable against one.", "The hull is built from a list of measured and predicted phases of these elements, in the same method. Most of those were relaxed by a learned potential and then loosely by DFT, which in a few left the potential's cell as it was.", "In our tests the cohesive energies of 22 transition metals missed by 0.4 eV per atom on average, and a compound carries its elements' errors in proportion.", "The states at the Fermi level are averaged over about 0.1 eV.", "A label such as Zn1 counts that element's sites, in the structure's order.", "The formation energy is relative to double hcp La, fcc Ag and hcp Zn."], "structure": {"cell": {"a": 6.959}, "sites": [["La", "4a", 0, 0, 0], ["Ag", "4c", 0.25, 0.25, 0.25], ["Zn", "4b", 0.5, 0.5, 0.5], ["Zn", "4d", 0.75, 0.75, 0.75]], "relaxed_in": "r²SCAN", "before_relaxation": {"source": "a guess, made by putting other elements into a known structure and scaling its cell", "space_group": "F-43m", "cell": {"a": 6.948}, "sites": [["La", "4a", 0, 0, 0], ["Ag", "4c", 0.25, 0.25, 0.25], ["Zn", "4b", 0.5, 0.5, 0.5], ["Zn", "4d", 0.75, 0.75, 0.75]]}}, "values": {"formation_energy_eV_per_atom": -0.221, "energy_above_hull_meV_per_atom": 124, "cohesive_energy_eV_per_atom": 2.66, "band_gap_eV": 0.0, "states_at_fermi_level_per_eV_per_atom": 0.4, "unenhanced_sommerfeld_coefficient_mJ_per_K2_per_mol_of_atoms": 0.93, "density_g_per_cm3": 7.44, "volume_Å3_per_atom": 21.07, "magnetic_order": "none", "dimensions_of_bonding": 3, "is_polar": false, "nearest_neighbours_Å": {"Ag–Zn": 3.01, "La–Ag": 3.01, "La–Zn": 3.01}, "neighbours": {"La": "4 Ag at 3.01 Å and 10 Zn (4 at 3.01 and 6 at 3.48 Å)", "Ag": "10 Zn (4 at 3.01 and 6 at 3.48 Å) and 4 La at 3.01 Å", "Zn1": "4 Ag at 3.01 Å, 4 Zn at 3.01 Å and 6 La at 3.48 Å", "Zn2": "4 La at 3.01 Å, 4 Zn at 3.01 Å and 6 Ag at 3.48 Å"}, "lowest_mixture_of_other_formulas": [{"formula": "LaZn4", "space_group": "Cmcm", "share_of_atoms": 0.625, "formation_energy_eV_per_atom": -0.372, "structure_is_from": "the Materials Project"}, {"formula": "LaAg2", "space_group": "Imma", "share_of_atoms": 0.375, "formation_energy_eV_per_atom": -0.3, "structure_is_from": "the Materials Project"}], "energy_above_that_mixture_meV_per_atom": 124}, "notes_on_the_results": {"notes": ["Another structure of this formula, one built by analogy with a form of PrAgZn₂, in space group Pnma, lies 113 meV per atom below the crystal. That structure has a formation energy of −0.335 eV per atom and 20.8 Å³ per atom, and is listed with 16 atoms in its primitive cell. On its own mesh of k-points, that structure's gap is zero in r²SCAN.", "No lower state came from starting with parallel or opposed spins."]}, "run_times": {"relaxation_and_ground_state": ["The learned potential PET-MAD, first guess at the structure, which DFT may not use (4 atoms): 11 s on 4 vCPUs (AMD EPYC).", "r²SCAN single point, 9 runs: from 4 s (4 atoms, 5×5×5 k-mesh, spin-polarised) to 19 s (8 atoms, 216 k-points, spin-polarised, light settings) on 4 vCPUs, summing to 84 s.", "r²SCAN relaxation, 2 runs (4 atoms): 7 s (432 k-points, 5 steps) and 53 s (14×14×14 k-mesh, 4 steps) on 4 vCPUs (Intel Xeon).", "r²SCAN single point with band energies (4 atoms, 8×8×8 k-mesh, bands at 108 k-points): 6 s on 4 vCPUs (AMD EPYC).", "Together these used 11 vCPU-minutes."]}}